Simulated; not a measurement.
{"formula": "RuAsSe", "space_group": "P2_1", "property": "point defect", "of": {"defect": "F on Se's site", "site": ["Se", "2a", 0.3461, 0.8808, 0.8799]}, "method": {"name": "HSE06 supercell at one k-point, with the atoms held where r²SCAN left them after a search in PBEsol, and corrected for its size", "program": "VASP 6.6.1, with our DFT code for the band gap and the permittivities, and pydefect 0.10.1 for the correction"}, "notes": ["Only the nearest neighbours are listed, so longer bonds may be left out."], "caution": "Some of these results are doubtful; see the notes after them.", "values": {"host_band_gap_eV": 1.69, "stable_charges": null, "transition_levels": [{"charges": "+1/0", "above_valence_band_eV": 0.77, "below_conduction_band_eV": 0.92}, {"charges": "0/-1", "above_valence_band_eV": 1.0, "below_conduction_band_eV": 0.69}, {"charges": "-1/-2", "above_valence_band_eV": null, "below_conduction_band_eV": null}]}, "structure": {"cell": {"a": 6.12, "b": 6.09, "c": 6.201, "beta": 112.98}, "sites": [["Ru", "2a", 0.2243, 0, 0.4571], ["Ru", "2a", 0.2247, 0.4985, 0.9591], ["As", "2a", 0.1553, 0.1397, 0.0737], ["As", "2a", 0.3501, 0.6332, 0.3758], ["Se", "2a", 0.1603, 0.3748, 0.5672], ["Se", "2a", 0.3461, 0.8808, 0.8799]], "relaxed_in": "r²SCAN", "starting_structure": "a calculated one from the Open Quantum Materials Database"}, "ground_state": {"method": "r²SCAN", "program": "our DFT code", "energy_above_hull_meV_per_atom": 33, "magnetic_order": "none"}, "notes_on_the_results": {"notes": ["Charges from +1 to −3 were calculated, in a supercell of 72 atoms whose images lie 11.5 Å apart. There, at one mean-value k-point, away from Γ, VASP relaxed 23 defect structures with PBEsol, and then, with r²SCAN, the best at each charge that the defect held. A relaxation stops, often at its first step in the second functional, once it is predicted to gain under 4 meV more in the first or 8 meV in the second, and that gain is counted. One that runs out of steps may have up to 50 meV left. The size correction (after Kumagai and Oba) uses a static permittivity of 23 to 26 by axis. Of two sites it is on the one that is lowest at a charge of +1, by 0.09 eV in PBEsol. Its other charges were started only there, and on another site its levels may differ.", "VASP then ran HSE06 on five of the defect's structures and on the perfect cell, with the atoms held. Those are the states that were stable in r²SCAN or might become so, and the hybrid hasn't tested any other charge. The valence-band top is the perfect cell's highest level, moved by r²SCAN's step from its k-point to the true top, and the gap of 1.7 eV is HSE06's by our DFT code.", "A carrier is widely spread in the hybrid. In so small a cell its exchange with itself and the size correction then make its level too deep, so that isn't settled.", "As the Fermi level rises through the gap, the defect's charge seems to go from +1 to 0, then −1, then −2. (+1/0) lies 0.77 eV above the valence-band top and 0.92 eV below the conduction-band bottom. (0/−1) lies 1.00 eV above the valence-band top and 0.69 eV below the conduction-band bottom. (−1/−2) isn't settled, and came out 1.32 eV above the valence-band top and 0.37 eV below the conduction-band bottom.", "Counting from the valence-band top, the study from r²SCAN's energies, in the same gap, has (+1/0) at 0.87 eV; (0/−1) at 0.95 eV.", "At a charge of +1, it has 2 Ru at 2.26 to 2.38 Å, where Se had 3 Ru at 2.52 to 2.55 Å and 1 As at 2.53 Å (of which 1 Ru is now 2.85 Å away and 1 As is now 2.86 Å away), and lies 0.3 Å off the site. At a charge of 0, with one unpaired electron and 60% of the atoms' spin on two Ru, it has 1 As at 1.98 Å and 1 Ru at 2.60 Å, where Se had 3 Ru at 2.52 to 2.55 Å and 1 As at 2.53 Å (of which 2 Ru are now 2.83 to 2.93 Å away), and lies 0.6 Å off the site. At a charge of −1, it has 1 As at 1.96 Å and 1 Ru at 2.57 Å, where Se had 3 Ru at 2.52 to 2.55 Å and 1 As at 2.53 Å (of which 2 Ru are now 2.86 to 2.96 Å away), and lies 0.6 Å off the site. At a charge of −2, with one unpaired electron and 62% of the atoms' spin on two Ru, it has 1 As at 1.96 Å and 1 Ru at 2.56 Å, where Se had 3 Ru at 2.52 to 2.55 Å and 1 As at 2.53 Å (of which 2 Ru are now 2.91 to 2.99 Å away), and lies 0.6 Å off the site.", "At a charge of −2 a carrier has a wide orbital, which in so small a cell gains up to 0.10 eV too much by exchange with itself, so it may be bound that much less.", "The charge 0 is stable by only 0.11 eV, which is within this method's error, so it may not be stable at all.", "The remaining notes are on the crystal's structure and ground state.", "The crystal lies 33 meV per atom above another structure of this formula, one from our own calculations in space group P2_1/c.", "At its size, the gap in r²SCAN is typically 20 to 40% too narrow, by our tests, and can be under half the real one."], "on_the_method": {"known_error": "Twenty donors' levels were 0.13 eV from measured ones on average, but the eight deeper than 0.1 eV were 0.3 off and the worst 1.2."}}, "run_times": {"this_property": ["Our DFT code, r²SCAN single point (12 atoms, 48 k-points): 19 s on 4 vCPUs (Intel Xeon).", "Our DFT code, HSE06 single point with band energies (12 atoms, 72 k-points, bands at 6 k-points): 4.7 min on 16 vCPUs (Intel Xeon).", "Our DFT code, r²SCAN single point with band energies (12 atoms, 96 k-points, bands at 4 k-points): 29 s on 4 vCPUs (Intel Xeon).", "Our DFT code, r²SCAN DFPT Γ-point phonons, permittivity and Born charges with their ground state (12 atoms, 5×5×5 k-mesh, further k-points of its own for the field's response): 3.1 min on 16 vCPUs (Intel Xeon).", "pydefect, finite-size charge corrections, 30 runs: 1 to 3 s each on 4 vCPUs, summing to 64 s.", "Its runs, timed or not, include those on the perfect crystal, and the semilocal search for the defect's structures."]}}